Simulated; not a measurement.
{"formula": "RbNbS6", "space_group": "Cc", "property": "relaxed structure and formation energy", "method": {"name": "r²SCAN+rVV10", "program": "dft"}, "notes": ["A learned potential took the relaxation's first steps, and DFT finished it. No distortion of lower symmetry was looked for, except any that an order of spins or orbitals brings, so the crystal may be unstable against one.", "The hull is built from a list of measured and predicted phases of these elements, in the same method. Most of those were relaxed by a learned potential and then loosely by DFT, which in a few left the potential's cell as it was.", "In our tests the cohesive energies of 22 transition metals missed by 0.4 eV per atom on average, and a compound carries its elements' errors in proportion.", "A label such as S1 counts that element's sites, in the structure's order.", "The formation energy is relative to bcc Rb, bcc Nb and orthorhombic S₈.", "Our list of phases has no other structure of this formula, so none was compared.", "The gap in r²SCAN+rVV10 is typically 20 to 30% too narrow, by our tests."], "structure": {"cell": {"a": 8.081, "b": 13.793, "c": 7.207, "beta": 90.47}, "sites": [["Rb", "4a", 0, 0.1675, 0], ["Nb", "4a", 0.0082, 0.4847, 0.7182], ["S", "4a", 0.0947, 0.3149, 0.6257], ["S", "4a", 0.1942, 0.3731, 0.1703], ["S", "4a", 0.2086, 0.0309, 0.3122], ["S", "4a", 0.2426, 0.4754, 0.9698], ["S", "4a", 0.3694, 0.1021, 0.4864], ["S", "4a", 0.4143, 0.1252, 0.9582]], "relaxed_in": "r²SCAN+rVV10", "before_relaxation": {"source": "a guess, made by putting other elements into another crystal's structure, and relaxing or resizing it with learned potentials", "space_group": "Cc", "cell": {"a": 8.23, "b": 14.264, "c": 7.174, "beta": 92.52}, "sites": [["Rb", "4a", 0, 0.1695, 0], ["Nb", "4a", 0.0077, 0.4874, 0.721], ["S", "4a", 0.0997, 0.3219, 0.6392], ["S", "4a", 0.1876, 0.3743, 0.1739], ["S", "4a", 0.2109, 0.0239, 0.3046], ["S", "4a", 0.2354, 0.4769, 0.9822], ["S", "4a", 0.368, 0.0981, 0.4788], ["S", "4a", 0.4178, 0.1227, 0.9658]]}}, "values": {"formation_energy_eV_per_atom": -0.84, "energy_above_hull_meV_per_atom": 0, "cohesive_energy_eV_per_atom": 4.1, "band_gap_eV": 1.97, "gap_is_direct": false, "least_direct_gap_eV": 2.04, "density_g_per_cm3": 3.07, "volume_Å3_per_atom": 25.1, "magnetic_order": "none", "dimensions_of_bonding": 3, "is_polar": true, "nearest_neighbours_Å": {"S–S": 2.05, "Nb–S": 2.5, "Rb–S": 3.35}, "neighbours": {"Rb": "9 S at 3.35 to 3.49 Å", "Nb": "9 S at 2.50 to 2.71 Å", "S1, S2 and S3": "1 S at 2.05 to 2.06 Å, 1 Nb at 2.50 to 2.54 Å (S–S–Nb 66 to 71°) and 2 Rb at 3.38 to 3.49 Å", "S4, S5 and S6": "1 S at 2.05 to 2.06 Å, 2 Nb at 2.52 to 2.71 Å and 1 Rb at 3.35 to 3.41 Å"}, "shortest_distances_of_other_pairs_Å": {"Nb–Nb": 3.63}, "lowest_mixture_of_other_formulas": [{"formula": "Rb3Nb2S11", "space_group": "P2_1/c", "share_of_atoms": 0.667, "formation_energy_eV_per_atom": -1.007, "structure_is_from": "the Materials Project"}, {"formula": "NbS3", "space_group": "P2_1/m", "share_of_atoms": 0.167, "formation_energy_eV_per_atom": -0.973, "structure_is_from": "the Materials Project"}, {"formula": "S", "share_of_atoms": 0.167}], "energy_above_that_mixture_meV_per_atom": -6}, "notes_on_the_results": {"notes": ["Through its 9 S, Nb shares faces with 2 Nb. That count leaves out Rb.", "No moments survive from a start with parallel spins.", "The band gap is indirect, from a point near k = (0.47, 0.01, −0.13) to a point near k = (0.08, 0, −0.21). The least direct gap lies at a point near k = (0.26, 0, −0.19). Here k is in the reciprocal axes of the conventional cell."], "on_the_method": {"known_error": "On compounds with a large volume per atom in our tests, it missed measured formation enthalpies by 0.06 eV per atom and volumes by 1.7% on average. Its competing phases and elements may have used any of our builds. Put on one zero, their energies agreed within 0.13 meV per atom in nine of ten, but about one magnetic run in fifty ended in another state."}}, "run_times": {"relaxation_and_ground_state": ["The learned potential PET-MAD, first guess at the structure, which DFT may not use (16 atoms): 12 s on 4 vCPUs (AMD EPYC).", "r²SCAN+rVV10 single point (16 atoms, 24 k-points, spin-polarised): 29 s on 4 vCPUs (Intel Xeon).", "r²SCAN+rVV10 single point (16 atoms, 90 k-points): 15 s on 16 vCPUs (AMD EPYC).", "r²SCAN+rVV10 relaxation (16 atoms, 24 k-points, 8 steps): 12 s on 16 vCPUs (Intel Xeon).", "r²SCAN+rVV10 single point with band energies, 3 runs (16 atoms, 36 k-points): from 18 s (bands at 58 k-points) to 31 s (bands at 45 k-points) on 16 vCPUs (Intel Xeon), summing to 76 s.", "Together these used 30 vCPU-minutes."]}}